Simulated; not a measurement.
{"formula": "MgMnPdPt", "space_group": "I-4m2", "property": "Bader charges", "method": {"name": "r²SCAN, with Bader's analysis of the density", "program": "our DFT code", "known_error": "In our tests on over 100 crystals, our DFT code's and VASP's mean charges of an element differed by 0.01 e in the median, and by about 0.3 e at most, in perchlorates, where our DFT code's match a calculation with all the electrons."}, "notes": ["A Bader charge is not an oxidation state: in a salt it's usually smaller, and in an alloy it also counts how the atoms share the space.", "Our own script averages the atoms' charges, and gives any maximum of the density on a bond between two like atoms of a non-metal or metalloid to those atoms.", "Electrons between the atoms, as in an electride, count as an atom's unless the density has a maximum there.", "The values leave out spin–orbit coupling.", "The remaining notes are on the crystal's structure and ground state.", "r²SCAN can give a metal moments that are too large, or that the real one lacks, and can choose the wrong order."], "caution": "The crystal's structure or ground state is in some doubt; see the notes after the results.", "values": {"mean_charges_e": {"Mg": 1.61, "Mn": 0.85, "Pd": -0.88, "Pt": -1.58}, "mean_basin_volumes_Å3": {"Mg": 5.2, "Mn": 11.5, "Pd": 19.8, "Pt": 24.3}}, "structure": {"cell": {"a": 4.19, "c": 6.917}, "sites": [["Mg", "2a", 0, 0, 0], ["Mn", "2b", 0, 0, 0.5], ["Pd", "2c", 0, 0.5, 0.25], ["Pt", "2d", 0, 0.5, 0.75]], "relaxed_in": "r²SCAN", "starting_structure": "a calculated one from the Open Quantum Materials Database"}, "ground_state": {"method": "r²SCAN", "program": "our DFT code", "energy_above_hull_meV_per_atom": 24, "magnetic_order": "antiferromagnetic"}, "notes_on_the_results": {"notes": ["The remaining notes are on the crystal's structure and ground state.", "The crystal's relaxation began in space group F-43m with 4 atoms in the primitive cell, and didn't keep that symmetry.", "Against the structure on which the magnetic orders were first compared, the lowest one's relaxation strains the crystal by up to 10.2%."]}, "run_times": {"this_property": ["Our DFT code, r²SCAN single point with Bader charges (8 atoms, 720 k-points, spin-polarised): 48 s on 4 vCPUs (AMD EPYC)."]}}